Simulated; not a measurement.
{"material": "amorphous Zn₅₇Si₂₂Sn₂₁ oxide", "nominal_atomic_percent": {"O": 58.85, "Si": 9.05, "Sn": 8.64, "Zn": 23.46}, "how_its_cells_were_made": "The learned potential PET-MAD-S 1.6 cooled 6 melts of about 100 atoms (starting temperature 3600 to 4000 K) at 80 to 89 K/ps, with its pressure corrected to DFT's, to 45% of their starting temperature, and then to 300 K in a few ps. VASP, in r²SCAN+rVV10 without spin, then relaxed each glass's atoms and volume at 0 K. Springs kept the hot anions from pairing. So fast a quench leaves more disorder than a real glass has, and the composition may really crystallise or unmix.", "cell": "Number 5 of 6. One cell's values scatter about the glass's.", "atoms_in_the_cell": {"O": 57, "Si": 9, "Sn": 8, "Zn": 23}, "structure": {"method": "A learned potential's quench, last relaxed in r²SCAN+rVV10 by our DFT code.", "cubic_cell_side_angstrom": 10.586, "positions_angstrom": {"O": [[8.6, 3.78, 3.62], [3.07, 10.49, 10.02], [0.81, 3.24, 1.07], [8.93, 8.98, 2.65], [7.49, 3.62, 1.21], [0.48, 2.01, 4.47], [0.55, 1.23, 9.8], [4.56, 7.02, 5.85], [0.1, 9.31, 10.32], [7.37, 6.83, 2.36], [2.69, 2.94, 9.81], [1.86, 7.09, 4.68], [4.1, 1.49, 7.7], [9.37, 4.74, 6.57], [8.38, 7.92, 0.24], [0.17, 3.75, 9.3], [4.32, 8.23, 0.54], [1.83, 0.6, 7.32], [10.36, 9.65, 4.92], [4.76, 4.28, 7.35], [0.93, 0.26, 1.91], [6.73, 8.63, 4.91], [3.47, 1.19, 5.26], [9.59, 7.23, 5.8], [2.97, 5.39, 2.11], [5.87, 2.59, 9.74], [9.08, 1.3, 2.01], [1.61, 6.58, 7.26], [10.16, 5.93, 1.81], [6.0, 5.08, 3.85], [3.66, 4.38, 4.9], [8.91, 6.73, 8.37], [7.45, 9.08, 7.77], [0.09, 9.21, 7.63], [3.07, 2.62, 2.97], [7.16, 6.27, 6.49], [0.97, 4.56, 4.05], [3.15, 5.71, 9.29], [0.77, 6.5, 9.92], [4.09, 10.26, 2.17], [6.5, 9.21, 1.75], [2.5, 9.44, 5.74], [7.02, 3.09, 6.17], [4.89, 4.1, 1.01], [1.32, 8.06, 2.14], [1.64, 3.48, 6.66], [6.51, 5.12, 9.81], [5.83, 10.4, 9.52], [5.7, 2.31, 3.14], [4.47, 9.64, 7.25], [8.51, 0.03, 9.51], [5.58, 7.47, 8.64], [9.45, 1.86, 6.71], [4.58, 7.89, 3.13], [2.5, 8.29, 8.92], [7.07, 0.98, 7.42], [7.89, 0.98, 4.74]], "Si": [[4.91, 8.88, 1.9], [7.2, 10.46, 8.63], [8.79, 6.24, 6.82], [6.26, 3.82, 0.16], [1.09, 2.7, 10.15], [7.82, 8.25, 1.74], [3.35, 0.24, 6.63], [7.91, 1.75, 6.2], [1.95, 6.73, 8.86]], "Sn": [[6.05, 8.07, 6.69], [7.64, 2.21, 2.93], [4.47, 4.13, 3.01], [2.2, 2.99, 4.78], [1.31, 10.13, 8.96], [0.76, 8.18, 6.04], [4.39, 9.01, 9.29], [1.34, 6.16, 2.94]], "Zn": [[3.11, 4.65, 0.33], [2.97, 5.81, 6.0], [8.38, 9.52, 4.56], [9.69, 0.33, 0.47], [2.38, 9.84, 1.29], [3.53, 8.28, 4.65], [5.79, 2.61, 7.7], [10.5, 4.93, 0.21], [10.54, 7.68, 0.72], [5.96, 4.71, 5.76], [9.26, 8.67, 8.88], [4.21, 1.07, 3.44], [3.11, 3.22, 7.81], [8.27, 5.18, 2.39], [4.3, 1.43, 9.73], [4.99, 5.62, 8.64], [10.43, 3.42, 7.48], [0.22, 9.51, 3.04], [6.16, 7.0, 3.92], [9.94, 3.98, 4.88], [0.35, 1.99, 2.52], [0.27, 0.69, 5.93], [7.4, 6.77, 9.6]]}}, "density": {"method": "The volume that VASP's r²SCAN+rVV10 gave after the learned potential's quench.", "known_error": "It was 4% from the measured density (root mean square) in 45 oxide glasses and dense films.", "g_per_cm3": 5.06}, "thermal_conductivity": {"method": "Calculated by the harmonic theory of Allen and Feldman, in r²SCAN+rVV10 without spin, by our plane-wave PAW DFT code. That relaxed the cell's atoms again at its volume, to 0.003 eV/Å, and found its force constants by perturbation theory, at 500 eV and Γ. They were interpolated to 4×4×4 wavevectors, with the long-ranged forces of the Born charges. A mode's diffusivity sums its couplings to the others by the heat flux, and we gave that sum's delta function a Gaussian's standard deviation of 1.1 meV, which is four spacings of the lower half of the modes. The modes have Bose–Einstein statistics, and the structure is frozen at every temperature. Anharmonicity, the long free paths of sound waves, any electrons' heat and a film's interfaces are left out.", "known_error": "It usually reads low, and it failed its check on films. For about 55 bulk oxide glasses at room temperature, it gave a median 0.8 of the measured value, and 0.65 to 1.1 for eight in ten. About a quarter of those were measured as diffusivities, which we multiplied by our own heat capacities. For 19 oxide and nitride films the median was 0.8 too, but that range was 0.5 to 1.6, and it predicted the changes between one laboratory's films no better than assuming none. In–Zn and In–Ga–Zn oxides read 0.45 to 0.75, and no oxide of Hf or Zr could be checked. Other temperatures are nearly unchecked, and the cold values can be much lower still, as Si₃N₄'s was at 100 K.", "at_300_k_w_per_m_k": 0.712, "along_x_y_and_z_at_300_k_w_per_m_k": [0.694, 0.711, 0.73], "by_temperature_w_per_m_k": {"100 K": 0.421, "150 K": 0.542, "200 K": 0.621, "250 K": 0.674, "300 K": 0.712, "400 K": 0.758, "500 K": 0.785, "600 K": 0.801}}, "dielectric_response": {"method": "Perturbation theory in r²SCAN+rVV10 by our DFT code, on a shifted 2×2×2 mesh, with the ions' part from the harmonic modes at Γ. One soft mode can dominate that part in a cell.", "known_error": "These weren't themselves checked against measurements. In 356 oxide cells both constants were a median 2% above those of a method in VASP, whose static constant erred by about 25% against measured oxides. That one was 1.6 to 1.8 times too high for five of nine films with much La or Zr, and only 0.4 to 0.6 of the four highest measured constants, those of Nb₂O₅, SrTa₂O₆, LaLuO₃ and a bismuth borate.", "electronic_dielectric_constant": 3.52, "static_dielectric_constant": 11.1, "mean_born_charges_e": {"O": -1.93, "Si": 3.32, "Sn": 3.85, "Zn": 2.15}}, "run_times": ["r²SCAN+rVV10 relaxation, perturbation theory with a field and Allen–Feldman sums in our DFT code (97 atoms): 516 s on 16 vCPUs (AMD EPYC)."]}